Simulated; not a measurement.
{"formula": "PbAmF7", "space_group": "P2_1", "property": "magnetic ground state among collinear orders", "method": {"name": "r²SCAN", "program": "dft", "known_error": "On compounds of Ce, Yb and the actinides in our tests, it told rightly whether a magnet has a net moment or is an antiferromagnet in 29 of 41, and gave moments to 30 of 43 that have no magnetic order."}, "notes": ["The moments are spins alone, and a site's is that within a sphere whose radius is about 0.4 of its atom's shortest bond.", "The values with spin–orbit coupling rest on a further run, with no atom moved and the spins started along c. All the others leave it out.", "Nearly all the compounds of Am from which the hull is built are copies of like elements' compounds, so a missing competing phase is likelier than usual.", "A partly filled 5f shell has several states in r²SCAN, and a calculation can end in one that is up to 0.1 eV per atom above the lowest, with another gap and another ranking of the magnetic orders. In our tests against measurement, r²SCAN bound trivalent americium too weakly, by about 0.8 eV for each Am atom, and tetravalent by 0.4. So it can make americium divalent where it really isn't.", "The moments on americium are the spins alone, without the orbital moment. In trivalent americium, the usual kind, the orbital moment cancels the spin, so americium may really have no moment.", "r²SCAN puts the filled 5f levels of americium too high and the empty ones too low, so the real gap may be much wider than r²SCAN's, as it was by 1.5 to 2 eV in our tests of three dioxides.", "The ground state's band edges weren't searched for again with spin–orbit coupling, so its gap with that may be too wide. The ground state's two gaps alone don't show whether spin–orbit coupling has inverted the bands.", "With spin–orbit coupling a gap in r²SCAN is usually too narrow, unless the bands are inverted, so it needn't be nearer the real one than the gap without."], "caution": "Some of these results are doubtful; see the notes after them.", "structure": {"cell": {"a": 6.263, "b": 5.85, "c": 8.455, "beta": 102.03}, "sites": [["Pb", "2a", 0.1886, 0, 0.2714], ["Am", "2a", 0.344, 0.991, 0.81], ["F", "2a", 0.031, 0.2277, 0.735], ["F", "2a", 0.0842, 0.7052, 0.7349], ["F", "2a", 0.1274, 0.9872, 0.0204], ["F", "2a", 0.2429, 0.9861, 0.5217], ["F", "2a", 0.3711, 0.3031, 0.2893], ["F", "2a", 0.4632, 0.7938, 0.2847], ["F", "2a", 0.476, 0.6855, 0.9712]], "relaxed_in": "r²SCAN", "starting_structure": "a guess, made by putting other elements into another crystal's structure, with its cell estimated from like compounds, by learned potentials and a fit to DFT's volumes"}, "values": {"magnetic_order": "antiferromagnetic", "kind_of_order_is_decided_in_this_method": true, "net_moment_μB_per_formula_unit": 0.0, "site_moments_μB": {"Am": [5.32, -5.32]}, "with_spin_orbit": {"sizes_of_spin_moments_μB": {"Am": 5.11}}, "without_it_on_the_same_k_points": {"sizes_of_spin_moments_μB": {"Am": 5.32}}, "list_of_orders": [{"order": "the ground state's order (spins opposed in none of the Am–Am pairs at 4.48 Å, all at 6.26 Å and none at 6.64 Å)", "energy_meV_per_magnetic_atom": -2.5}, {"order": "spins opposed in none of the Am–Am pairs at 4.48 Å, all at 6.26 Å and all at 6.64 Å", "energy_meV_per_magnetic_atom": -1.7}, {"order": "spins opposed in none of the Am–Am pairs at 4.48 Å, none at 6.26 Å and all at 6.64 Å", "energy_meV_per_magnetic_atom": -0.5}, {"order": "parallel spins", "energy_meV_per_magnetic_atom": 0}, {"order": "spins opposed in all of the Am–Am pairs at 4.48 Å, all at 6.26 Å and none at 6.64 Å", "energy_meV_per_magnetic_atom": 3.5}]}, "ground_state": {"method": "r²SCAN", "program": "dft", "energy_above_hull_meV_per_atom": 36}, "notes_on_the_results": {"notes": ["By their coarse meshes of k-points, the list's energies can be several meV off.", "Spins are parallel out to 5.85 Å, and opposed in all of the Am–Am pairs at 6.26 Å and in all at 6.57 Å. The spins form (100) layers 1.9 to 4.2 Å apart, two up and two down. The pairs that F bridges at over 140° are Am–F–Am at 4.48 Å (159°), all parallel.", "This is the lowest state found from ten collinear starts. The list's distances and energies, per Am, are from rougher runs with fewer k-points, on the structure relaxed from parallel spins. With the full k-points, and relaxed only where that promised a gain, this state lies 2.5 meV per Am below parallel spins. Relaxing this order promised next to no gain, so its structure is the one to which the parallel start relaxed. The list leaves out further states, from +0.8 up."]}}